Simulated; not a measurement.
{"formula": "Sc8Ag2Zn", "space_group": "C2/m", "property": "Bader charges", "method": {"name": "r²SCAN, with Bader's analysis of the density", "program": "our DFT code", "known_error": "In our tests on over 100 crystals, our DFT code's and VASP's mean charges of an element differed by 0.01 e in the median, and by about 0.3 e at most, in perchlorates, where our DFT code's match a calculation with all the electrons."}, "notes": ["Sites are numbered by element in the order of the structure's list, and are given only where an element's atoms differ by 0.05 e or more.", "A Bader charge is not an oxidation state: in a salt it's usually smaller, and in an alloy it also counts how the atoms share the space.", "Our own script averages the atoms' charges, and gives any maximum of the density on a bond between two like atoms of a non-metal or metalloid to those atoms.", "Electrons between the atoms, as in an electride, count as an atom's unless the density has a maximum there."], "caution": "The crystal's structure or ground state is in some doubt; see the notes after the results.", "values": {"mean_charges_e": {"Sc": 1.17, "Ag": -3.09, "Zn": -3.2}, "charges_of_unlike_sites_e": {"Sc1": 1.09, "Sc2": 1.27, "Sc3": 1.18, "Sc4": 1.15}, "mean_basin_volumes_Å3": {"Sc": 15.4, "Ag": 39.4, "Zn": 40.0}}, "structure": {"cell": {"a": 16.299, "b": 4.852, "c": 6.467, "beta": 108.69}, "sites": [["Sc", "4i", 0.0961, 0, 0.4527], ["Sc", "4i", 0.1664, 0, 0.9674], ["Sc", "4i", 0.3056, 0, 0.7047], ["Sc", "4i", 0.4729, 0, 0.2137], ["Ag", "4i", 0.3177, 0, 0.2958], ["Zn", "2a", 0, 0, 0]], "relaxed_in": "r²SCAN", "starting_structure": "a calculated one from the Alexandria database"}, "ground_state": {"method": "r²SCAN", "program": "our DFT code", "energy_above_hull_meV_per_atom": 26, "magnetic_order": "none", "kind_of_order_is_decided_in_this_method": false}, "notes_on_the_results": {"notes": ["The remaining notes are on the crystal's structure and ground state.", "The magnetic order is undecided, since the lowest states are too close to rank with confidence."]}, "run_times": {"this_property": ["Our DFT code, r²SCAN single point with Bader charges (11 atoms, 384 k-points): 17 s on 16 vCPUs (AMD EPYC)."]}}